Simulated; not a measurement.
{"formula": "Ti3GaC", "space_group": "Pm-3m", "property": "relaxed structure and formation energy", "method": {"name": "r²SCAN", "program": "dft", "known_error": "On alloys and other crystals with few anions or none in our tests, it missed measured formation enthalpies by 0.05 eV per atom and volumes by 1.5% on average. Its competing phases and elements may have used any of our builds. Put on one zero, their energies agreed within 0.13 meV per atom in nine of ten, but about one magnetic run in fifty ended in another state."}, "notes": ["A learned potential took the relaxation's first steps, and DFT finished it. No distortion of lower symmetry was looked for, except any that an order of spins or orbitals brings, so the crystal may be unstable against one.", "The hull is built from a list of measured and predicted phases of these elements, in the same method. Most of those were relaxed by a learned potential and then loosely by DFT, which in a few left the potential's cell as it was.", "In our tests the cohesive energies of 22 transition metals missed by 0.4 eV per atom on average, and a compound carries its elements' errors in proportion.", "The states at the Fermi level are averaged over about 0.1 eV.", "The formation energy is relative to ω-Ti (lower in r²SCAN than its usual form), α-Ga and graphite."], "values": {"formation_energy_eV_per_atom": -0.704, "energy_above_hull_meV_per_atom": 54, "cohesive_energy_eV_per_atom": 5.61, "band_gap_eV": 0.0, "states_at_fermi_level_per_eV_per_atom": 0.56, "unenhanced_sommerfeld_coefficient_mJ_per_K2_per_mol_of_atoms": 1.32, "density_g_per_cm3": 5.25, "volume_Å3_per_atom": 14.25, "magnetic_order": "none", "dimensions_of_bonding": 3, "is_polar": false, "nearest_neighbours_Å": {"Ti–C": 2.07, "Ti–Ga": 2.93}, "neighbours": {"Ti": "2 C at 2.07 Å (180° apart), 8 Ti at 2.93 Å and 4 Ga at 2.93 Å", "Ga": "12 Ti at 2.93 Å [cuboctahedron]", "C": "6 Ti at 2.07 Å [CTi₆ octahedron]"}, "lowest_mixture_of_other_formulas": [{"formula": "Ti5Ga3", "space_group": "I4/mcm", "share_of_atoms": 0.457, "formation_energy_eV_per_atom": -0.507, "structure_is_from": "the Materials Project"}, {"formula": "Ti3C2", "space_group": "Fddd", "share_of_atoms": 0.429, "formation_energy_eV_per_atom": -0.903, "structure_is_from": "Alexandria"}, {"formula": "Ti2GaC", "space_group": "P6_3/mmc", "share_of_atoms": 0.114, "formation_energy_eV_per_atom": -0.852, "structure_is_from": "the Materials Project"}], "energy_above_that_mixture_meV_per_atom": 12}, "structure": {"cell": {"a": 4.146}, "sites": [["Ti", "3c", 0, 0.5, 0.5], ["Ga", "1a", 0, 0, 0], ["C", "1b", 0.5, 0.5, 0.5]], "relaxed_in": "r²SCAN", "before_relaxation": {"source": "a calculated one from the Alexandria database", "space_group": "Pm-3m", "cell": {"a": 4.164}, "sites": [["Ti", "3c", 0, 0.5, 0.5], ["Ga", "1a", 0, 0, 0], ["C", "1b", 0.5, 0.5, 0.5]]}}, "notes_on_the_results": {"notes": ["The crystal lies 54 meV per atom above another structure of this formula, one from OQMD in space group Cmcm. That structure has a formation energy of −0.757 eV per atom and 14.1 Å³ per atom, and is listed with 10 atoms in its primitive cell. On its own mesh of k-points, that structure's gap is zero in r²SCAN.", "The relaxed crystal is itself among the listed phases, one built by analogy with a form of Ti₃AlC.", "No lower state came from starting with parallel or opposed spins. The first, coarse run had moments, which died in the relaxation."]}, "run_times": {"relaxation_and_ground_state": ["The learned potential PET-MAD, first guess at the structure, which DFT may not use (5 atoms): 13 s on 4 vCPUs (AMD EPYC).", "r²SCAN single point, 11 runs: from 4 s (5 atoms, 500 k-points, light settings) to 17 s (10 atoms, 216 k-points, spin-polarised, light settings) on 4 vCPUs (Intel Xeon), summing to 91 s.", "r²SCAN relaxation, 2 runs (5 atoms, 9×9×9 k-mesh, spin-polarised, 4 steps): 11 s each on 4 vCPUs (Intel Xeon).", "r²SCAN single point with band energies (5 atoms, 686 k-points, bands at 118 k-points): 9 s on 4 vCPUs (Intel Xeon).", "Together these used 9.0 vCPU-minutes."]}}